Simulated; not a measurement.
{"formula": "Cd2Ge2AsP3", "space_group": "C2", "property": "band gap's change with temperature", "method": {"name": "the non-adiabatic theory of Allen, Heine and Cardona, with r²SCAN's electrons and harmonic phonons from displaced atoms in a supercell, and a learned potential's thermal expansion", "program": "VASP 6.6.1, with our DFT code for the Born charges, the electronic permittivity and the expansion's effect on the gap; UPET 0.3.1 for the learned potentials; phonopy 4.13.0 to test the phonons; and our own scripts for the force constants, the longest polar waves, Fröhlich's estimate and the expansion", "known_error": "In our tests on tetrahedral group IV, III–V and II–VI semiconductors, 12 slopes near 300 K were typically 12% off measurement, mostly too gentle, and 15 zero-point shifts 40% off (most against the values in Miglio et al., arXiv:2011.12765), mostly too large in size, but other crystals may err far more: in LiH the method missed nearly all of the gap's measured fall from 0 to 300 K."}, "notes": ["Each shift, and each change of the cell, is from the static crystal, whose atoms are at rest. A band edge's shift is positive upward in energy. The edges' wave vectors are the ground state's, and a real or warm crystal may order its valleys otherwise. Excitons, spin–orbit coupling and the phonons' anharmonicity are left out.", "The thermal expansion is by the quasi-harmonic approximation to first order, in the learned potential PET-OMAD, on a structure that the potential relaxed and DFT didn't. Its strains are put on the cell that is given, and DFT gives their effect on the gap.", "Such potentials' expansions are typically 10 to 20% off measurement, and sometimes far more, and they often err on which axis expands more.", "The phonons were calculated in one supercell, of 64 atoms and with one wave vector for its electrons, and interpolated to a mesh of 16×16×16, with a correction for longer polar waves.", "The interpolation has the atoms' dipoles but not their quadrupoles, which overstates the piezoelectric coupling to sound, and can steepen the gap's fall by a few hundredths of a meV/K.", "Fröhlich's binding, αħω, is what the field of the polar phonons alone would give a carrier at its band edge, and is only for comparison. Its mass is the square of the mean of √m over directions and over the edge's bands, a polar phonon's energy from the edge.", "The gap at 300 K is the ground state's gap plus the shift, so it has that gap's error."], "structure": {"cell": {"a": 12.357, "b": 5.797, "c": 5.834, "beta": 117.71}, "sites": [["Cd", "4c", 0.1293, 0, 0.8706], ["Ge", "4c", 0.1266, 0.4874, 0.3812], ["As", "2a", 0, 0.7151, 0], ["P", "2b", 0, 0.2738, 0.5], ["P", "4c", 0.2495, 0.2395, 0.2846]], "relaxed_in": "r²SCAN", "starting_structure": "a calculated one from the Open Quantum Materials Database"}, "values": {"slope_at_300_K_meV_per_K": -0.29, "zero_point_shift_meV": -67, "shift_at_300_K_meV": -118, "change_from_0_to_300_K_meV": -51, "band_gap_at_300_K_in_r²SCAN_eV": 0.83, "by_vibrations_at_a_fixed_lattice": {"slope_at_300_K_meV_per_K": -0.2, "zero_point_shift_meV": -38, "shift_at_300_K_meV": -77}, "by_thermal_expansion": {"slope_at_300_K_meV_per_K": -0.09, "zero_point_shift_meV": -29, "shift_at_300_K_meV": -41}, "valence_edge_at_a_fixed_lattice": {"at": "Γ", "slope_at_300_K_meV_per_K": 0.06, "zero_point_shift_meV": 15, "shift_at_300_K_meV": 25}, "conduction_edge_at_a_fixed_lattice": {"at": "Γ", "slope_at_300_K_meV_per_K": -0.14, "zero_point_shift_meV": -22, "shift_at_300_K_meV": -52}, "frohlich_coupling": {"hole": 0.15, "electron": 0.086}, "frohlich_binding_meV": {"hole": 5, "electron": 3}, "frohlich_mass_m_e": {"hole": 0.23, "electron": 0.08}, "mean_electronic_permittivity": 11.5, "mean_static_permittivity": 14.0, "mean_polar_phonon_meV": 35, "mean_phonon_meV": 25, "rms_displacement_along_one_axis_pm": {"P": {"0 K": 4.9, "300 K": 9.2}, "Ge": {"0 K": 4.1, "300 K": 8.8}, "As": {"0 K": 4.2, "300 K": 9.4}, "Cd": {"0 K": 4.5, "300 K": 11.6}}, "volume_change_in_a_learned_potential_percent": {"0 K": 0.44, "300 K": 0.61}, "axes_change_at_300_K_in_a_learned_potential_percent": {"a": 0.13, "b": 0.21, "c": 0.3}}, "ground_state": {"method": "r²SCAN", "program": "our DFT code", "energy_above_hull_meV_per_atom": 3, "band_gap_eV": 0.95, "magnetic_order": "none"}, "notes_on_the_results": {"notes": ["A second learned potential, PET-MAD, gives its own expansion, likewise of a structure that it relaxed, which moves the gap by −27 meV at 0 K and −45 meV at 300 K, with a slope of −0.109 meV/K.", "Halving that mesh moves the shifts at 0 and 300 K by 4 and 2 meV, and the slope by 0.01 meV/K.", "In VASP's runs for the vibrations, the gap between the wave vectors of the ground state's edges is 0.92 eV before any shift.", "The remaining notes are on the crystal's structure and ground state.", "At its size, the gap in r²SCAN is typically 20 to 40% too narrow, by our tests, and can be under half the real one."]}, "run_times": {"this_property": ["Our DFT code, r²SCAN single point, 5 runs (8 atoms): from 16 s (128 k-points) to 24 s (200 k-points) on 4 vCPUs (AMD EPYC), summing to 1.8 min.", "Our DFT code, r²SCAN DFPT permittivity and Born charges with their ground state (8 atoms, 128 k-points, further k-points of its own for the field's response): 10 min on 4 vCPUs (AMD EPYC).", "The learned potential PET-OMAD, relaxation, and quasi-harmonic phonons in supercells (8-atom unit cell): 74 s on 4 vCPUs (AMD EPYC).", "Our DFT code, r²SCAN single point with band energies, 4 runs (8 atoms, 128 k-points): from 28 s (bands at 48 k-points) to 32 s (bands at 64 k-points) on 4 vCPUs (AMD EPYC), summing to 2.0 min.", "The learned potential PET-MAD, relaxation, and quasi-harmonic phonons in supercells (8-atom unit cell): 1.8 min on 4 vCPUs (AMD EPYC).", "Our DFT code, r²SCAN single point, 3 runs (8 atoms, 200 k-points): 15 to 18 s each on 4 vCPUs (AMD EPYC), summing to 48 s.", "Our DFT code, r²SCAN single point with band energies, 3 runs (8 atoms, 128 k-points): from 18 s to 19 s (both of those: bands at 48 k-points) on 4 vCPUs (AMD EPYC), summing to 56 s."]}}